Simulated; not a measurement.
{"formula": "Li2AlCrO4", "space_group": "P2/m", "property": "refractive index and optical absorption", "method": {"name": "r²SCAN+U by independent particles, moved to HSE06's gap, without excitons, local fields, phonons or spin–orbit coupling", "program": "dft", "known_error": "We have no test on magnets, and in our tests on 54 other crystals with direct gaps over 1.2 eV, it missed the refractive index measured below the gap by 3% on average."}, "notes": ["In a magnet one shift for all transitions is crude, and those within an ion's own shell, which colour many such crystals, are missing.", "The onsets share the error of HSE06's gap. In our tests on 44 magnetic insulators of 3d metals, HSE06 missed the measured gap, mostly an edge of absorption, by 0.7 eV on average, and was usually too wide.", "The remaining notes are on the crystal's structure and ground state.", "In our tests on oxides, the gap in r²SCAN with a U missed measured ones by 0.5 eV on average, and was about as often too wide as too narrow.", "r²SCAN+U can choose the wrong magnetic order, or give one to a crystal that really has none."], "values": {"refractive_index_at_long_wavelengths": 1.85, "electronic_permittivity": 3.41, "refractive_index_at_589_nm": 1.87, "refractive_index_at_589_nm_by_polarisation": {"perpendicular to the ab plane": 1.8, "along b": 1.9, "along a": 1.91}, "birefringence_at_long_wavelengths": 0.097, "birefringence_at_589_nm": 0.105, "abbe_number": 49, "onset_of_direct_absorption_at_1_per_μm_eV": 5.68, "onset_above_band_gap_eV": 0.35, "onset_of_direct_absorption_at_10_per_μm_eV": 5.77, "direct_absorption_at_589_nm_per_μm": 0, "efficiency_of_an_ideal_solar_cell_0.5_μm_thick_by_direct_absorption_percent": 0.0}, "structure": {"cell": {"a": 4.971, "b": 2.838, "c": 5.034, "beta": 109.23}, "sites": [["Li", "1a", 0, 0, 0], ["Li", "1e", 0.5, 0.5, 0], ["Al", "1f", 0, 0.5, 0.5], ["Cr", "1g", 0.5, 0, 0.5], ["O", "2m", 0.2311, 0, 0.718], ["O", "2n", 0.2462, 0.5, 0.277]], "relaxed_in": "r²SCAN+U (U = 1 eV on Cr)", "starting_structure": "a calculated one from the Alexandria database"}, "ground_state": {"method": "r²SCAN+U", "program": "dft", "energy_above_hull_meV_per_atom": 7, "magnetic_order": "antiferromagnetic"}, "notes_on_the_results": {"notes": ["Every transition is moved up by 1.56 eV, which makes the least direct gap 5.51 eV, as in HSE06. The band gap in HSE06 is 5.33 eV, and without phonons nothing is absorbed between the two.", "The transition across r²SCAN+U's least direct gap is forbidden or nearly so: its Kane energy 2|p|²/m is under 0.01 eV. The first transition at that point whose mean Kane energy is 1 eV or more lies 2.42 eV higher.", "The polarisations' onsets lie close together: their spread, from where one reaches 1 per μm to where all do, is 0.07 eV.", "Up to 13 eV, the mean ε₂, smoothed by 0.1 eV, has peaks of 0.62 at 5.9 eV, 0.77 at 6.4 eV, 4.1 at 7.5 eV and 4.1 at 8.9 eV."]}, "run_times": {"this_property": ["HSE06 single point with band energies (16 atoms, 40 k-points, bands at 9 k-points, spin-polarised): 16 s on 16 vCPUs (AMD EPYC).", "r²SCAN+U single point with independent-particle optics (16 atoms, 300 k-points, 150-point k-mesh for the optics, 93 bands, k·p interpolation between the k-points, spin-polarised): 59 s on 16 vCPUs (Intel Xeon).", "r²SCAN+U single point with independent-particle optics (16 atoms, 300 k-points, 1 k-point for the optics, 34 empty bands, spin-polarised): 16 s on 16 vCPUs (AMD EPYC).", "Together these used 24 vCPU-minutes."]}}